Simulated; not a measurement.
{"formula": "TiNi4Rh", "space_group": "F-43m", "property": "magnetic ordering temperature, exchange couplings and magnons", "method": {"name": "r²SCAN linear response, with a classical Monte Carlo", "program": "The DFT code and UppASD 6.0.2"}, "notes": ["The spins are turned slightly, with all the electrons free to relax, and the energy is mapped on E = −Σ J e·e over pairs of unit vectors, so a positive J favours parallel spins.", "The Curie–Weiss temperature is much rougher than an ordering temperature, and can have the wrong sign where couplings compete.", "A coupling's neighbours are the number of such pairs that an atom of its first site has, on average.", "The remaining notes are on the crystal's structure and ground state.", "r²SCAN can give a metal moments that are too large, or that the real one lacks, and can choose the wrong order."], "caution": "Some of these results are doubtful; see the notes after them.", "values": {"curie_temperature_K": 284, "mean_field_temperature_K": 364, "curie_weiss_temperature_K": 196, "model_keeps_the_order": true, "magnon_bandwidth_meV": 569, "mean_spins_with_what_they_induce_μB": {"Ti": 0.4, "Ni": 0.46, "Rh": 0.48}, "chief_couplings": [{"pair": "Ni–Ni", "distance_Å": 2.31, "neighbours": 3, "spins": "parallel", "J_meV": 15.1}, {"pair": "Ni–Ni", "distance_Å": 2.34, "neighbours": 3, "spins": "parallel", "J_meV": 5.7}, {"pair": "Ni–Ni", "distance_Å": 4.03, "neighbours": 12, "spins": "parallel", "J_meV": 0.13}, {"pair": "Ni–Ni", "distance_Å": 4.65, "neighbours": 6, "spins": "parallel", "J_meV": -2.5}, {"pair": "Ni–Ni", "distance_Å": 4.65, "neighbours": 6, "spins": "parallel", "J_meV": -0.1}, {"pair": "Ni–Rh", "distance_Å": 2.72, "neighbours": 3, "spins": "parallel", "J_meV": 5.7}, {"pair": "Ni–Rh", "distance_Å": 4.26, "neighbours": 1, "spins": "parallel", "J_meV": 4.5}, {"pair": "Ti–Ni", "distance_Å": 2.73, "neighbours": 12, "spins": "opposed", "J_meV": -2.9}, {"pair": "Ti–Rh", "distance_Å": 2.85, "neighbours": 4, "spins": "opposed", "J_meV": -4.2}]}, "structure": {"cell": {"a": 6.575}, "sites": [["Ti", "4a", 0, 0, 0], ["Ni", "16e", 0.6242, 0.6242, 0.6242], ["Rh", "4c", 0.25, 0.25, 0.25]], "relaxed_in": "r²SCAN", "starting_structure": "a calculated one from the Alexandria database"}, "ground_state": {"method": "r²SCAN", "program": "dft", "energy_above_hull_meV_per_atom": 83, "magnetic_order": "ferrimagnetic"}, "notes_on_the_results": {"notes": ["In this calculation it is a metal.", "All of one atom's couplings add up to: Ti +67.9, Ni +95.8, Rh +106 meV. In such a sum each counts as positive where it favours this order. The model fades them out between 12 and 24 Å, and each sum is of the faded ones, though the chief couplings are given whole. In the model, parallel spins lie 24 meV per spin above this order, with the structure held.", "In the model this order is stable against every small turn, so no spiral, canting or other order lies lower.", "Moments this small change their size as they turn, which the model leaves out, so the temperatures may be wrong by a factor of two or more. In a ferrimagnet the Curie–Weiss temperature describes only the susceptibility far above the transition, and says little about the transition itself.", "The magnons are from linear spin-wave theory without anisotropy, and the stiffness D of ħω = Dq² is 528 meV Å². That is an exchange stiffness A of 5.7 pJ/m. But the long waves depend too much on distant couplings for that to be given as a value. The higher magnons would be broadened by the electrons' spin flips. The model holds these small moments at a fixed size, so its magnons may be far off.", "The response is on a k-mesh of 1,331 points, with a smearing of 0.1 eV.", "A metal's distant couplings converge slowly. In our test on 142 metals of up to 16 atoms, by the force theorem, a k-mesh 1.5 times as fine, with the couplings faded out by 36 Å, changed the mean-field temperature by a median 1%. It changed those stiffnesses and magnon speeds that we would give as values by a median 3%, and one in ten by over 14%, and it reversed the order's stability against small turns in 9 of the metals.", "The remaining notes are on the crystal's structure and ground state.", "The ground state leaves out spin–orbit coupling, which is strong on Rh, and can change or remove the moments, and with them the order and any gap."]}, "run_times": {"this_property": ["r²SCAN single point (6 atoms, 6×6×6 k-mesh, spin-polarised, light settings): 7 s on 4 vCPUs (Intel Xeon).", "r²SCAN single point with exchange couplings (6 atoms, 11×11×11 k-mesh, spin-polarised): 11 min on 8 vCPUs (Intel Xeon).", "UppASD, classical Heisenberg Monte Carlo temperature scan with the model's ground state and spin waves (6 spins and 14,514 couplings per cell, supercells of some thousands of spins): 16 min on 4 vCPUs (AMD EPYC).", "Together these used 2.5 vCPU-hours."]}}